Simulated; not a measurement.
{"formula": "Sr2PdSnO6", "space_group": "P2_1/c", "property": "orbital make-up of the electronic states", "method": {"name": "r²SCAN, with Löwdin's projections of the states", "program": "our DFT code", "known_error": "In our tests on 61 crystals, our DFT code and VASP agreed within 0.05 eV on a centre and 1 point on a share nine times in ten, but another choice of orbitals often changes a share by 10 to 60% of itself, and typically moves a centre by 0.1 eV, or by 0.3 for an early metal's d and 0.7 for a metal's p."}, "notes": ["Our DFT code projects the states on free atoms' orbitals, made orthogonal by Löwdin's method, and our own script averages over energy, so counts and shares are approximate.", "A shell's centre is the mean energy of the middle 80% of its filled states, over all its element's atoms, and its marks are the means around their 10% and 90% points. Its count includes its share of the bonds, so a formally empty shell has one too.", "What a shell has below the lowest energy that is counted, as in the 2s bands of N, O and F, is left out, so its count can be short.", "Energies are from the valence-band top, and states are counted down to −12 eV, or −17 for Sn 5s. A shell may have gaps between its marks, so its centre is a mean and needn't be a level. Weight in a distant band can pull a mark far out, and the centre too.", "The shares of the highest filled and the lowest empty state are means over any states that are degenerate with them. Those within 0.3 eV can differ, since a flatter band nearby can outweigh that state.", "The rest of the states lies in shells that aren't named, such as most elements' outer s, or in no orbital, as between the atoms. Most metals' empty p shells aren't projected on, so their neighbours' counts and shares take in part of that weight.", "The empty d shell of Sr is projected on for the shares, and not for the counts.", "The d shell of Sr is wide enough to take in part of the neighbours' states, so its weight in the filled states can be too high.", "These states are calculated without spin–orbit coupling, which would split Sn 5p.", "The remaining notes are on the crystal's structure and ground state.", "The gap of an oxide of Zn, Cd, In or tetravalent Sn in r²SCAN is often half the real one."], "values": {"filled_shells": {"Pd 4d": {"electrons_per_atom": 7.9, "centre_eV": -3.64, "lower_mark_eV": -5.7, "upper_mark_eV": -0.5}, "Sn 5s": {"electrons_per_atom": 0.6, "centre_eV": -7.08, "lower_mark_eV": -7.6, "upper_mark_eV": -3.5}, "Sn 5p": {"electrons_per_atom": 0.9, "centre_eV": -4.31, "lower_mark_eV": -5.8, "upper_mark_eV": -1.6}, "O 2p": {"electrons_per_atom": 5.1, "centre_eV": -2.28, "lower_mark_eV": -5.3, "upper_mark_eV": -0.6}}, "shares_within_0.3_eV_of_the_valence_band_top_percent": {"O 2p": 67, "Pd 4d": 29, "Sr 4d": 2, "the rest": 2}, "shares_within_0.3_eV_of_the_conduction_band_bottom_percent": {"O 2p": 43, "Pd 4d": 38, "Sn 5s": 7, "Sr 4d": 1, "Sn 5p": 1, "the rest": 11}, "shares_of_the_highest_filled_state_percent": {"O 2p": 67, "Pd 4d": 29, "Sr 4d": 2, "the rest": 2}, "shares_of_the_lowest_empty_state_percent": {"O 2p": 45, "Pd 4d": 37, "Sn 5s": 7, "Sr 4d": 1, "the rest": 10}}, "structure": {"cell": {"a": 5.669, "b": 5.641, "c": 9.771, "beta": 125.28}, "sites": [["Sr", "4e", 0.2433, 0.0301, 0.7491], ["Pd", "2a", 0, 0, 0], ["Sn", "2d", 0.5, 0, 0.5], ["O", "4e", 0.1774, 0.2188, 0.4631], ["O", "4e", 0.2432, 0.715, 0.4626], ["O", "4e", 0.318, 0.0104, 0.2476]], "relaxed_in": "r²SCAN", "starting_structure": "a calculated one from the Alexandria database"}, "ground_state": {"method": "r²SCAN", "program": "our DFT code", "energy_above_hull_meV_per_atom": 31, "magnetic_order": "none"}, "run_times": {"this_property": ["Our DFT code, r²SCAN single point with density of states, 2 runs (20 atoms, 100 k-points, 700-point k-mesh for the density of states): 45 to 49 s each on 16 vCPUs (AMD EPYC).", "Of these, the runs added for the analysis of the shells (methods run: r²SCAN) used 12 vCPU-minutes.", "Of these, the runs added for the analysis of the band edges (methods run: r²SCAN) used 13 vCPU-minutes.", "A calculation may also rest on runs that weren't added for it."]}}